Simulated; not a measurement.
{"material": "amorphous C₃₁N₂₇Si₂₃H₁₉ at 2.807 g/cm³", "family": "covalent amorphous films", "design": {"base": "Si", "second": "N", "second_percent": 27, "third": "H", "third_percent": 19, "fourth": "C", "fourth_percent": 31, "packing": 98}, "nominal_atomic_percent": {"C": 31.0, "H": 19.0, "N": 27.0, "Si": 23.0}, "method": "One cell of this glass, which learned potentials quenched from the melt and DFT then relaxed. One cell's values scatter about the glass's. Springs hindered gas molecules from forming while it was hot, and where there is Si they also hinder any O from bonding to C or H. The density is an input. So fast a quench leaves far more dangling bonds than a real film has, and the composition may really crystallise or unmix. VASP then calculated the cells in r²SCAN+rVV10 at one k-point, without spin. A cell counts as relaxed if no force is over 0.15 eV/Å. A learned potential proposes how the ions follow a strain or a field, and directions in which it slides are pinned. That can leave one cell's modulus a fifth too high. The moduli are Voigt's averages, an upper bound. Neighbours are counted within 0.4 Å of the sum of their covalent radii but not across four-membered rings, and their means are over the atoms other than hydrogen. The mean bond length averages each kind of bond's median, and leaves out bonds to hydrogen. The formation energy is from the elements' crystals and molecules, whose runs had their own cutoff and k-meshes, with no correction. The electrons' responses are plain r²SCAN's. The spectrum is of independent electrons on a finer mesh, with the empty bands raised by HSE06's shift. The index is at 633 nm, from ε∞ in a finite field, with that spectrum's dispersion. A defect's absorption can pull a cell's index below √ε∞.", "check_against_measurements": {"summary": "Against measurements on deposited films, at their measured densities, this method's mean error, and its root-mean-square error in a change, were: Young's modulus 15% high and 31% (9 cases, and 4 with no value); index 31% high and 76% (10 cases, and 7 with no value); dielectric constant κ 4% low and 23% (13 cases, and 1 with no value). Over amorphous materials of all sorts, they were 1% high and 2% for 50 bond lengths, and 1% high and 13% for 53 coordination numbers. The index did no better than predicting no change. No formation energy or thermal conductivity was compared.", "properties": {"Young's modulus": {"bar": "missed, with an error in a change of 31%, against a bar of 22% and 143% for predicting no change", "least_change_taken_as_resolved": "37%"}, "dielectric constant κ": {"bar": "missed, with an error in a change of 23%, against a bar of 15% and 40% for predicting no change", "least_change_taken_as_resolved": "27%"}, "mean bond length": {"bar": "missed, with an error in a change of 2.7% among films, against a bar of 2% and 22% for predicting no change", "least_change_taken_as_resolved": "4%"}, "mean coordination number": {"bar": "missed, with an error in a change of 13% (15% among films), against a bar of 10% and 69% for predicting no change", "least_change_taken_as_resolved": "17%"}}, "failed": {"refractive index": "an error in a change of 76%, against a bar of 3.5% and 18% for predicting no change"}}, "atoms_in_the_cell": {"C": 36, "H": 22, "N": 32, "Si": 27}, "density_g_per_cm3": 2.807, "youngs_modulus_gpa": 255.912, "mean_coordination": 3.453, "mean_bond_length_angstrom": 1.656, "formation_energy_ev_per_atom": -0.388, "pressure_gpa": 10.149, "bulk_modulus_gpa": 181.559, "shear_modulus_gpa": 101.145, "electronic_dielectric_constant": 4.935, "hse06_gap_between_levels_at_gamma_ev": 1.787, "failures": [], "structure_from_the_learned_potential": {"cubic_cell_side_angstrom": 9.942, "positions_angstrom": {"C": [[2.009, 4.003, 0.363], [8.997, 0.092, 2.92], [9.425, 7.591, 3.137], [3.228, 0.056, 9.236], [1.038, 0.279, 5.905], [3.57, 1.083, 8.427], [2.064, 6.613, 0.51], [9.042, 6.218, 3.615], [8.156, 1.202, 3.188], [2.325, 7.963, 0.061], [7.38, 4.605, 1.43], [0.003, 5.223, 2.943], [9.42, 2.444, 1.458], [6.182, 7.201, 6.164], [1.402, 5.755, 2.955], [0.204, 0.253, 2.107], [5.631, 7.751, 7.221], [2.112, 6.518, 4.129], [2.653, 0.312, 0.637], [1.869, 1.573, 0.777], [9.838, 1.17, 5.561], [3.145, 8.585, 8.925], [0.855, 8.992, 1.727], [1.909, 9.029, 0.846], [2.655, 5.307, 9.794], [1.371, 9.486, 4.651], [8.304, 2.331, 2.358], [7.063, 1.067, 4.221], [2.556, 2.637, 0.125], [2.327, 5.072, 3.894], [0.601, 1.515, 1.512], [0.523, 7.708, 2.161], [8.737, 8.741, 3.464], [1.405, 6.627, 1.75], [7.192, 3.384, 2.358], [3.493, 2.377, 9.015]], "H": [[1.409, 2.541, 3.456], [8.007, 6.044, 3.314], [0.694, 8.654, 4.552], [1.843, 0.93, 6.241], [0.693, 1.536, 8.187], [6.375, 1.912, 4.146], [8.275, 5.148, 1.647], [7.972, 8.687, 4.225], [9.019, 0.513, 5.317], [1.199, 0.182, 3.802], [6.45, 0.193, 3.974], [1.657, 4.086, 1.391], [7.743, 7.006, 1.763], [9.269, 0.827, 0.139], [6.626, 7.726, 3.757], [1.541, 6.784, 5.014], [6.548, 5.274, 1.57], [7.093, 3.725, 3.397], [7.082, 7.709, 5.799], [9.731, 5.112, 1.887], [0.125, 1.558, 4.581], [9.853, 4.227, 3.363]], "N": [[4.784, 8.438, 1.716], [2.858, 6.774, 7.254], [0.536, 5.161, 8.346], [4.789, 4.758, 4.894], [7.404, 7.622, 1.053], [3.544, 9.281, 6.181], [5.884, 0.687, 6.964], [1.953, 2.484, 4.32], [7.842, 2.577, 6.671], [9.24, 6.772, 6.529], [5.092, 6.608, 9.593], [6.057, 6.901, 3.621], [5.073, 3.896, 0.488], [3.812, 0.315, 3.496], [9.268, 3.254, 0.339], [8.011, 9.49, 6.889], [4.233, 2.962, 2.909], [0.027, 4.134, 5.635], [7.391, 4.956, 5.534], [7.855, 4.844, 8.36], [0.863, 9.176, 6.982], [6.405, 9.198, 9.391], [4.334, 5.687, 2.193], [5.55, 1.12, 1.334], [4.158, 2.139, 5.641], [3.182, 7.495, 3.856], [9.037, 7.701, 8.755], [6.728, 2.427, 9.306], [0.513, 2.506, 7.948], [8.412, 0.315, 0.045], [2.637, 4.183, 6.653], [5.421, 3.945, 7.431]], "Si": [[6.039, 5.87, 5.01], [2.408, 8.464, 7.228], [9.532, 2.679, 6.521], [3.537, 1.913, 4.063], [2.192, 5.355, 7.891], [6.793, 0.902, 0.12], [5.486, 2.797, 1.77], [4.257, 7.259, 8.231], [3.085, 9.057, 4.53], [3.963, 4.571, 3.403], [1.679, 3.971, 5.208], [9.295, 8.395, 7.158], [5.83, 7.888, 0.5], [7.091, 4.067, 6.98], [4.229, 0.105, 1.83], [7.34, 1.039, 6.124], [5.131, 3.136, 8.928], [8.195, 8.591, 9.884], [0.565, 3.664, 9.191], [6.492, 9.224, 7.657], [4.236, 0.822, 6.732], [8.99, 5.563, 5.352], [9.084, 6.066, 8.112], [7.714, 3.817, 9.76], [4.546, 7.207, 2.875], [4.244, 3.773, 6.208], [4.319, 5.372, 0.543]]}}, "structure_relaxed_by_dft": {"cubic_cell_side_angstrom": 9.942, "positions_angstrom": {"C": [[2.011, 4.014, 0.377], [8.983, 0.091, 2.912], [9.431, 7.594, 3.136], [3.234, 0.069, 9.23], [1.018, 0.272, 5.902], [3.526, 1.091, 8.41], [2.047, 6.619, 0.496], [9.036, 6.217, 3.6], [8.13, 1.195, 3.176], [2.294, 7.968, 0.041], [7.391, 4.628, 1.453], [9.925, 5.203, 2.932], [9.424, 2.438, 1.466], [6.181, 7.218, 6.162], [1.378, 5.747, 2.953], [0.201, 0.259, 2.116], [5.637, 7.756, 7.231], [2.106, 6.518, 4.125], [2.697, 0.321, 0.661], [1.858, 1.579, 0.76], [9.816, 1.162, 5.548], [3.138, 8.59, 8.905], [0.852, 8.999, 1.706], [1.902, 9.045, 0.824], [2.661, 5.318, 9.795], [1.356, 9.456, 4.667], [8.306, 2.336, 2.368], [7.042, 1.059, 4.217], [2.558, 2.651, 0.133], [2.316, 5.077, 3.889], [0.6, 1.515, 1.505], [0.523, 7.71, 2.143], [8.729, 8.736, 3.455], [1.389, 6.621, 1.739], [7.214, 3.408, 2.381], [3.497, 2.398, 9.021]], "H": [[1.399, 2.522, 3.463], [7.993, 6.045, 3.313], [0.699, 8.603, 4.613], [1.816, 0.933, 6.239], [0.708, 1.529, 8.182], [6.352, 1.908, 4.161], [8.281, 5.19, 1.658], [7.943, 8.673, 4.202], [9.004, 0.509, 5.263], [1.164, 0.117, 3.796], [6.415, 0.183, 4.0], [1.651, 4.096, 1.403], [7.758, 6.987, 1.74], [9.306, 0.819, 0.102], [6.662, 7.713, 3.721], [1.532, 6.79, 5.007], [6.557, 5.295, 1.588], [7.107, 3.746, 3.424], [7.073, 7.735, 5.773], [9.722, 5.07, 1.874], [0.119, 1.559, 4.573], [9.823, 4.207, 3.359]], "N": [[4.793, 8.447, 1.727], [2.859, 6.773, 7.256], [0.55, 5.14, 8.319], [4.789, 4.761, 4.895], [7.417, 7.623, 1.049], [3.551, 9.28, 6.185], [5.886, 0.702, 6.968], [1.952, 2.484, 4.326], [7.84, 2.586, 6.673], [9.249, 6.77, 6.526], [5.108, 6.607, 9.604], [6.054, 6.907, 3.633], [5.098, 3.902, 0.504], [3.822, 0.314, 3.519], [9.274, 3.269, 0.342], [8.011, 9.489, 6.904], [4.233, 2.965, 2.91], [0.021, 4.139, 5.638], [7.387, 4.962, 5.546], [7.87, 4.851, 8.368], [0.853, 9.183, 6.988], [6.413, 9.208, 9.413], [4.343, 5.688, 2.201], [5.586, 1.12, 1.351], [4.17, 2.148, 5.636], [3.174, 7.497, 3.842], [9.07, 7.691, 8.764], [6.746, 2.433, 9.312], [0.531, 2.5, 7.925], [8.443, 0.317, 9.938], [2.64, 4.184, 6.635], [5.425, 3.955, 7.448]], "Si": [[6.036, 5.876, 5.023], [2.404, 8.472, 7.245], [9.529, 2.679, 6.519], [3.54, 1.913, 4.067], [2.208, 5.346, 7.882], [6.824, 0.909, 0.138], [5.506, 2.799, 1.783], [4.264, 7.264, 8.246], [3.081, 9.056, 4.537], [3.958, 4.572, 3.405], [1.673, 3.971, 5.205], [9.294, 8.392, 7.164], [5.836, 7.901, 0.509], [7.09, 4.076, 6.999], [4.236, 0.124, 1.837], [7.348, 1.039, 6.117], [5.124, 3.12, 8.95], [8.224, 8.593, 9.889], [0.575, 3.642, 9.191], [6.487, 9.239, 7.67], [4.227, 0.831, 6.738], [8.983, 5.564, 5.349], [9.109, 6.06, 8.115], [7.716, 3.833, 9.778], [4.549, 7.214, 2.875], [4.255, 3.772, 6.219], [4.332, 5.369, 0.55]]}}, "run_times": ["melt and quenches on learned NEPs in LAMMPS, and an anneal on PET-MAD-S 1.6, 6 runs (113 to 118 atoms): 5,267 to 6,281 s each on 4 vCPUs (AMD EPYC).", "r²SCAN+rVV10 relaxation in VASP, 6 runs (113 to 118 atoms): 431 to 912 s each on 16 vCPUs (AMD EPYC, Intel Xeon).", "r²SCAN response to a field in VASP (117 atoms): 1,025 s on 16 vCPUs (AMD EPYC).", "r²SCAN+rVV10 force constants in VASP (117 atoms): 779 s on 16 vCPUs (AMD EPYC).", "r²SCAN+rVV10 elastic constants in VASP, 5 runs (113 to 117 atoms): 603 to 1,511 s each on 16 vCPUs (AMD EPYC).", "HSE06 levels in VASP, 4 runs (113 to 118 atoms): 116 to 472 s each on 16 vCPUs (AMD EPYC).", "r²SCAN optical spectrum in VASP, 4 runs (113 to 118 atoms): 390 to 749 s each on 16 vCPUs (AMD EPYC, Intel Xeon).", "r²SCAN response to a field in VASP, with no result, 3 runs: 62 to 2,188 s each on 16 vCPUs (AMD EPYC, Intel Xeon).", "r²SCAN+rVV10 elastic constants in VASP, with no result: 483 s on 16 vCPUs (AMD EPYC)."]}